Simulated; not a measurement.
{"formula": "Ni3Zn4", "space_group": "R-3m", "property": "orbital make-up of the electronic states", "method": {"name": "r²SCAN, with Löwdin's projections of the states", "program": "our DFT code", "known_error": "In our tests on 61 crystals, our DFT code and VASP agreed within 0.05 eV on a centre and 1 point on a share nine times in ten, but another choice of orbitals often changes a share by 10 to 60% of itself, and typically moves a centre by 0.1 eV, or by 0.3 for an early metal's d and 0.7 for a metal's p."}, "notes": ["Our DFT code projects the states on free atoms' orbitals, made orthogonal by Löwdin's method, and our own script averages over energy, so counts and shares are approximate.", "A shell's centre is the mean energy of the middle 80% of its filled states, over all its element's atoms, and its marks are the means around their 10% and 90% points. Its count includes its share of the bonds, so a formally empty shell has one too.", "In our tests against measurement (in arXiv:1505.05245 and arXiv:2007.11150), r²SCAN put the d states of Zn and Cd 1.6 to 3.2 eV too high.", "Energies are from the Fermi level, and states are counted down to −12 eV, or −17 for Zn 3d. A shell may have gaps between its marks, so its centre is a mean and needn't be a level. Weight in a distant band can pull a mark far out, and the centre too.", "Densities of states are of both spins, and are converged to about 5%, except beside narrow peaks and in dips. Those at the Fermi level are averaged over about 0.1 eV, so beside a steep edge they take in its tail."], "caution": "Some of these results are doubtful; see the notes after them.", "values": {"filled_shells": {"Ni 3d": {"electrons_per_atom": 9.1, "centre_eV": -1.7, "lower_mark_eV": -3.2, "upper_mark_eV": -0.8}, "Zn 3d": {"electrons_per_atom": 10.0, "centre_eV": -7.26, "lower_mark_eV": -7.7, "upper_mark_eV": -6.7}}, "states_at_the_fermi_level_per_eV_per_atom": 0.54, "mean_states_per_eV_per_atom_in_ranges_from_the_fermi_level": {"−1.5 to 0 eV": 1.36, "−0.3 to 0 eV": 0.54, "0 to 0.3 eV": 0.48, "0 to 1.5 eV": 0.31}, "shares_at_the_fermi_level_percent": {"Ni 3d": 51, "Zn 3d": 2, "the rest": 48}, "states_at_the_fermi_level_per_eV_per_atom_of_its_element": {"Ni 3d": 0.64, "Zn 3d": 0.015}}, "structure": {"cell": {"a": 4.028, "c": 18.995}, "sites": [["Ni", "3a", 0, 0, 0], ["Ni", "6c", 0, 0, 0.2579], ["Zn", "6c", 0, 0, 0.1301], ["Zn", "6c", 0, 0, 0.3859]], "relaxed_in": "r²SCAN", "starting_structure": "a calculated one from the Alexandria database"}, "ground_state": {"method": "r²SCAN", "program": "our DFT code", "energy_above_hull_meV_per_atom": 85, "magnetic_order": "none"}, "notes_on_the_results": {"notes": ["Within 1.5 eV of the Fermi level the density of states, per eV and atom and averaged over about 0.1 eV, is highest (2.65) at −1.10 eV. It stays above half of that from −1.73 to −0.83 eV, which reaches beyond those 1.5 eV. Within 1.5 eV of the Fermi level it is lowest (0.21) at the upper end of that range.", "The rest of the states lies in shells that aren't named, such as most elements' outer s, or in no orbital, as between the atoms. At the Fermi level it is so large that the named shells are a poor description. Most metals' empty p shells aren't projected on, so their neighbours' counts and shares take in part of that weight.", "The remaining notes are on the crystal's structure and ground state.", "Another structure of this formula, one from OQMD in space group P6_3/m, lies 19 meV per atom below the crystal."]}, "run_times": {"this_property": ["Our DFT code, r²SCAN single point with density of states (7 atoms, 10×10×10 k-mesh, 19×19×19 k-mesh for the density of states): 29 s on 16 vCPUs (Intel Xeon)."]}}